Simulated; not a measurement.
{"film": "amorphous In–Ga–Zn oxide (In:Ga:Zn = 1:1:2)", "defect": "one added H", "method": "Plane-wave PAW DFT in VASP 6.6.1, with the potentials In_d, Ga_d_GW, Zn, O and H, at 450 eV, in a periodic amorphous cell of about 72 metal atoms, made self-consistent at the one k-point (¼, ¼, ¼). Each run begins with a rough one in PBEsol, which in a charged cell gives a BRMIX warning, as it starts from neutral atoms. Every run is a single point at a structure that r²SCAN relaxed in our DFT code, in a cell that a learned potential had quenched. A defect's structure is a minimum from a search about one site. It needn't be the lowest there, nor its charge the stable one. The cell has one defect for about 100 O, and a uniform background cancels any charge. Its O are matched to the perfect film's by the least movement, which also names any vacant site, and a distance from the defect is from the nearest of that site and its H. r²SCAN and LAK are meta-GGAs, and HSE06 is a screened hybrid. A shift is a core electron's binding energy, as XPS sees it, less its element's mean in the perfect cell. An initial-state shift has no hole, and is that of the depth of r²SCAN's 1s level, for the metals too. A shift with the hole comes from the cost in total energy of taking an electron from one atom's O 1s, In 3d, Ga 2p or Zn 2p shell and out of the cell, while the valence electrons relax, without spin, and the atoms and the other core electrons are held. That cost less the 1s level's depth is set against its mean over eight O, or two atoms of that metal, drawn at random from the perfect cell, and the difference is added to the initial-state shift. A defect's cell is aligned with the perfect one on the levels of the half of the atoms that lie furthest from the defect. The atoms described are any hydroxyl's O, the nearest metal to any H on metal and, where electrons are trapped, the nearby metal or pair of metals whose spheres gain most s electrons in r²SCAN. Beside an H, those must also match the metals that hold the electrons in our DFT code. If that leaves no O or no metal, the most changed one is added, which is that within 4 Å whose 1s level the defect moves most, up or down. In, Ga and Zn count as bonded to O within 2.65, 2.35 and 2.5 Å, and to H within 2.45, 2.2 and 2.25, and H to O within 1.3.", "film's_making": "The film is modelled by 8 cubic, periodic and stoichiometric cells of 162 atoms, with no surface and no hydrogen of their own. A learned potential cooled each from a melt, at 30 K/ps from 1,900 to 700 K, at no pressure. Most compositions were cooled more slowly, but those like this one then tend to crystallise. r²SCAN relaxed the cells to zero pressure, though a cube keeps a shear stress of about 1 GPa, and aged them: it put a vacancy (neutral, and +2) or a proton at each O, or a hydride beside each metal atom, relaxed, undid that and relaxed again, and kept any form that was over 0.04 eV lower with no O–O or metal–metal bond. A wider search can still find lower ones. A sputtered or ALD film isn't made so, and its structure may differ.", "known_errors": "An initial-state shift can have the wrong sign beside a defect: in our first 450 or so defects, r²SCAN's hole added 0.4 to 1.0 eV at a hydroxyl, and took 0.3 to 1.0 eV from a metal with trapped electrons, 0.2 ± 0.1 from a hydride's metal and 0.1 ± 0.2 from an O beside a vacancy. Beside a charged defect that was alone, with no free carriers, the shifts would be roughly 0.2 eV higher for each positive charge and lower for each negative one, which can be 100% of them, and that isn't added. The few drawn atoms leave the zero of the shifts with a hole unsure by about 0.04 eV, or 8% of a shift of 0.5 eV. In five defects' cells, a cutoff of 600 eV or four k-points moved r²SCAN's shifts by at most 0.01 eV, or 2% of their mean size. Between gases, such shifts were within about 5% of those of PySCF with all electrons, though each metal had only two or three gases. No larger cell was tried, and no second code has repeated a film.", "lab_check": "Against hydroxyls' measured O 1s shifts in eight crystalline hydroxides and oxyhydroxides, r²SCAN's were 14% (0.16 eV) off on average, mostly too small, which passes our bar of 25%. LAK's and HSE06's were 12% off. In amorphous InGaZnO₄, ZnGa₂O₄ and ZnAl₂O₄, seven separations of O 1s from a metal's line, less the same in that metal's own oxide, were 92% (0.23 eV) off in r²SCAN, which misses that bar, though the sources themselves scatter by 0.1 to 0.3 eV. The shifts of metal–metal bonds in GaSe and InSe had the right sign and were 33% too small, but are too few for a test. No shift at a vacancy or a hydride was checked.", "series": "XPS shifts: added H atoms in amorphous In–Ga–Zn oxide (In:Ga:Zn = 1:1:2)", "cell": {"name": "cell 5, site 79", "atoms_with_no_defect": "In18 Ga18 Zn36 O90", "side_Å": 12.83, "film's_density_g/cm³": 5.67}, "charge": "−1", "hydrogen_is": "a hydroxyl", "atoms_within_4_Å_of_the_defect_or_described_below,_by_their_numbers_in_this_cell,_xyz_in_Å": "H 162: 0.00 0.00 0.00; O 79: 0.98 -0.35 -0.04; O 156: -1.43 0.36 -0.17; Ga 30: 1.90 1.22 -0.58; Ga 31: -1.90 -1.35 0.45; O 78: -0.77 -1.59 1.98; In 15: 1.56 -1.71 1.62; In 17: 0.67 -2.36 -1.43; In 14: -1.19 1.65 -2.09; Zn 69: -2.03 1.97 0.69; O 126: 1.27 2.66 0.38; O 75: -1.34 -2.61 -0.78; Zn 60: -0.78 0.06 3.16; O 93: 1.84 1.49 -2.38; O 131: 0.17 -1.38 -3.14; O 143: 1.22 -0.27 3.35; O 128: -1.39 1.94 2.68; Zn 44: 0.81 0.36 -3.62; O 108: 1.52 -3.41 0.27; O 155: 2.88 -1.83 -1.54; O 103: 3.70 1.10 -0.13; O 148: -1.77 3.38 -0.80", "about_this_form": ["A wider search in r²SCAN has since found a lower form at this site and charge.", "In r²SCAN this form's highest filled level lies over the conduction edge or within 0.3 eV of it, so in a larger cell the band may take its electrons.", "Its H is bonded as at charge +1, and metals nearby trap the two further electrons. Except in Ga-rich films with no In, such forms nearly always lie over their site's form at +1 in HSE06, even with the Fermi level at the conduction edge.", "The film doesn't go back once this defect is undone, so its changes include a lasting rearrangement."], "atoms": [{"line": "O 1s of atom 79", "is": "a hydroxyl's O", "neighbours_(and_how_many_O_each_metal_has)": "Ga at 1.90 Å (4 O), In at 2.22 Å (6 O), In at 2.47 Å (6 O); H at 1.038 Å", "from_the_defect_Å": 1.04, "in_the_perfect_film": "Ga at 1.88 Å (4 O), Zn at 2.06 Å (4 O), In at 2.15 Å (6 O), In at 2.44 Å (6 O)", "moved_from_there_Å": 0.15, "initial-state_shift_in_r²SCAN_eV": 0.92, "of_which_the_change_from_the_perfect_film_eV": 0.66, "shift_with_the_hole_eV": {"r²SCAN": 1.28, "LAK": 1.41, "HSE06": 1.28}}, {"line": "In 3d of atom 14", "is": "a metal with a share of the trapped electrons", "neighbours": "O at 2.23, 2.23 and 2.33 Å; nearest metal Zn at 2.84 Å", "from_the_defect_Å": 2.91, "in_the_perfect_film": "O at 2.04, 2.10, 2.13, 2.15 and 2.20 Å; nearest metal Ga at 2.95 Å", "moved_from_there_Å": 1.95, "s_electrons_gained_in_r²SCAN": 0.34, "initial-state_shift_in_r²SCAN_eV": 0.45, "of_which_the_change_from_the_perfect_film_eV": 0.15, "shift_with_the_hole_eV": {"r²SCAN": -0.28, "LAK": -0.25, "HSE06": -0.34}}], "other_atoms_within_4_Å": {"columns": "the atom (and its neighbours), its distance from the defect in Å, its initial-state shift in r²SCAN, and the change in that from the perfect film, in eV", "rows": ["O 156 (InGaZn, was InGaZn2) 1.48 0.06 -0.24", "Ga 30 (4 O) 2.33 0.03 0.10", "Ga 31 (4 O) 2.37 -0.17 -0.06", "O 78 (InGaZn2) 2.65 0.31 -0.07", "In 15 (6 O) 2.82 -0.07 0.06", "In 17 (6 O) 2.84 -0.06 0.02", "Zn 69 (4 O) 2.91 0.08 -0.31", "O 126 (InGaZn) 2.98 -0.01 -0.05", "O 75 (InGaZn) 3.04 -0.22 -0.15", "Zn 60 (4 O) 3.25 0.31 -0.18", "O 93 (GaZn2) 3.35 -0.37 -0.07", "O 131 (InZn2) 3.44 -0.53 0.01", "O 143 (In2Zn2) 3.58 0.14 -0.21", "O 128 (GaZn3) 3.59 0.53 -0.08", "Zn 44 (4 O) 3.73 0.31 0.34", "O 108 (In3Zn) 3.74 -0.24 -0.01", "O 155 (In2Zn2) 3.75 -0.29 -0.09", "O 103 (InGaZn2) 3.86 0.19 -0.14", "O 148 (In3Zn, was In3) 3.89 0.39 0.49"]}, "initial-state_shifts_in_r²SCAN_of_the_cell's_89_O_other_than_a_hydroxyl's": {"mean_change_from_the_perfect_film_of_the_12_within_4_Å_eV": -0.05, "greatest_eV": {"here": 0.76, "at_the_same_sites_in_the_perfect_film": 0.72}, "number_over_+0.8_eV": {"here": 0, "at_the_same_sites_in_the_perfect_film": 0}}, "rough_addition_to_the_shifts_beside_the_defect_if_it_were_alone,_with_no_background_or_free_carriers,_as_a_point_charge_in_the_film's_calculated_static_permittivity_eV": -0.23, "mean_seconds_for_one_hole_on_16_vCPUs,_with_the_last_two_starting_from_r²SCAN's_orbitals": {"the start in PBEsol": 266, "r²SCAN": 376, "LAK": 512, "HSE06": 2354}, "run_times": ["r²SCAN ground state, with core levels and field gradients, in VASP, 2 runs (162 to 163 atoms): 559 to 723 s each on 16 vCPUs (AMD EPYC).", "single points with a core hole in r²SCAN, then LAK, then HSE06, in VASP, 2 runs (163 atoms): 2,773 to 4,246 s each on 16 vCPUs (AMD EPYC).", "LAK ground state, with core levels and field gradients, in VASP (163 atoms): 710 s on 16 vCPUs (Intel Xeon).", "HSE06 ground state, with core levels and field gradients, in VASP (163 atoms): 2,653 s on 16 vCPUs (Intel Xeon)."]}